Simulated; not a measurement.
{"material": "amorphous Al₅₇Si₂₅Mg₁₈ oxide", "family": "silicate glasses and oxynitrides", "design": {"base": "Al", "second": "Si", "second_percent": 25, "third": "Mg", "third_percent": 18, "fourth": null, "fourth_percent": 0, "nitrogen": 0}, "nominal_atomic_percent": {"Al": 22.49, "Mg": 7.1, "O": 60.55, "Si": 9.86}, "method": "One cell of this glass, which learned potentials quenched from the melt and DFT then relaxed. One cell's values scatter about the glass's. Springs kept the hot anions from pairing. So fast a quench leaves more disorder than a real glass has, and the composition may really crystallise or unmix. VASP then calculated the cells in r²SCAN+rVV10 at one k-point, without spin. A learned potential proposes how the ions follow a strain or a field, and directions in which it slides are pinned. That can leave one cell's modulus a fifth too high. The moduli are Voigt's averages, an upper bound. Neighbours are counted within 1.32 times the cation's usual distance to its three nearest anions, and their means are over the cations. The mean bond length averages each kind of bond's median. The formation energy is from the elements' crystals and molecules, with no correction. The electrons' responses are plain r²SCAN's. The spectrum is of independent electrons on a finer mesh, with the empty bands raised by HSE06's shift. Tauc's line is fitted where α is 30,000 to 200,000 per cm, and no gap is given where it ends well below the cells' lowest transitions. The index is at 633 nm, from ε∞ in a finite field, with that spectrum's dispersion.", "check_against_measurements": {"summary": "Against measurements on dense films and bulk glasses of oxides and oxynitrides, this method's mean error, and its root-mean-square error in a change, were: density 1% low and 5% (45 cases); Young's modulus 18% low and 21% (29 cases); index 1% high and 3% (34 cases); dielectric constant κ 3% low and 37% (76 cases); Tauc gap 13% low and 23% (31 cases, and 1 with no value). Over amorphous materials of all sorts, they were 1% high and 2% for 50 bond lengths, and 1% high and 13% for 53 coordination numbers. No formation energy or thermal conductivity was compared.", "properties": {"density": {"bar": "met", "least_change_taken_as_resolved": "12%"}, "Young's modulus": {"bar": "missed, with an error in a change of 21% (23% among films), against a bar of 11% and 64% for predicting no change", "least_change_taken_as_resolved": "26%"}, "refractive index": {"bar": "missed, with an error in a change of 4.1% among films, against a bar of 3.5% and 19% for predicting no change", "least_change_taken_as_resolved": "7%"}, "dielectric constant κ": {"bar": "missed, with an error in a change of 37% (45% among films), against a bar of 15% and 90% for predicting no change", "least_change_taken_as_resolved": "45%"}, "Tauc gap": {"bar": "missed, with an error in a change of 23%, against a bar of 9% and 39% for predicting no change", "least_change_taken_as_resolved": "26%"}, "mean bond length": {"bar": "missed, with an error in a change of 2.7% among films, against a bar of 2% and 22% for predicting no change", "least_change_taken_as_resolved": "4%"}, "mean coordination number": {"bar": "missed, with an error in a change of 13% (15% among films), against a bar of 10% and 69% for predicting no change", "least_change_taken_as_resolved": "17%"}}}, "atoms_in_the_cell": {"Al": 22, "Mg": 7, "O": 58, "Si": 9}, "density_g_per_cm3": 3.078, "youngs_modulus_gpa": 138.5, "mean_coordination": 4.579, "mean_bond_length_angstrom": 1.834, "formation_energy_ev_per_atom": -3.115, "static_dielectric_constant": 9.23, "refractive_index": 1.65, "tauc_gap_ev": 5.795, "bulk_modulus_gpa": 111.005, "shear_modulus_gpa": 53.597, "electronic_dielectric_constant": 2.685, "hse06_gap_between_levels_at_gamma_ev": 5.576, "failures": [], "structure_from_the_learned_potential": {"cubic_cell_side_angstrom": 10.162, "positions_angstrom": {"Al": [[6.509, 6.943, 3.584], [1.685, 1.099, 0.082], [2.034, 9.074, 5.681], [9.149, 6.997, 5.568], [9.122, 4.092, 6.9], [1.719, 3.509, 5.672], [9.478, 2.187, 4.545], [9.096, 5.589, 2.365], [7.861, 7.971, 0.53], [5.594, 9.443, 5.403], [9.875, 6.55, 8.52], [9.839, 8.009, 2.986], [5.284, 1.982, 2.936], [1.671, 6.589, 4.656], [7.096, 4.526, 4.475], [4.949, 8.638, 9.645], [1.195, 3.187, 2.441], [8.508, 9.803, 5.419], [7.512, 8.542, 7.976], [4.432, 7.577, 6.883], [5.065, 9.035, 2.405], [5.9, 4.374, 1.862]], "Mg": [[2.596, 5.609, 7.254], [6.86, 2.141, 6.449], [3.735, 3.477, 0.049], [8.222, 2.808, 1.883], [0.679, 1.302, 7.261], [2.463, 8.077, 1.398], [7.771, 10.077, 2.558]], "O": [[7.932, 1.962, 0.049], [1.543, 1.315, 1.919], [6.518, 7.97, 9.416], [8.512, 3.58, 5.243], [0.963, 8.952, 2.328], [7.621, 6.333, 4.91], [6.895, 0.434, 5.39], [6.624, 3.218, 3.165], [5.435, 8.316, 4.083], [4.773, 2.931, 1.57], [1.569, 0.125, 4.477], [2.716, 6.836, 3.213], [0.632, 7.942, 5.25], [4.713, 5.881, 6.987], [7.051, 4.232, 0.448], [9.448, 1.021, 5.874], [5.213, 0.146, 9.311], [8.801, 7.745, 9.083], [2.354, 1.867, 6.286], [7.947, 0.127, 8.305], [5.327, 5.523, 4.3], [3.867, 9.892, 5.73], [0.456, 3.253, 7.016], [3.46, 4.065, 5.857], [8.477, 9.713, 0.71], [4.341, 8.202, 1.001], [9.237, 5.861, 7.009], [2.017, 5.975, 0.978], [3.126, 1.723, 9.294], [0.111, 1.071, 9.349], [1.356, 7.193, 8.345], [3.379, 9.735, 2.643], [1.637, 9.629, 7.351], [0.892, 2.852, 4.2], [8.663, 8.923, 3.883], [7.306, 5.454, 2.689], [5.916, 0.436, 2.466], [4.403, 1.901, 4.43], [8.515, 8.414, 6.489], [9.155, 7.145, 1.527], [6.756, 8.05, 2.055], [1.645, 3.345, 0.598], [0.035, 5.148, 9.504], [1.983, 9.407, 9.971], [2.732, 4.72, 8.969], [1.371, 5.279, 5.72], [2.969, 7.504, 5.881], [6.13, 3.863, 5.887], [5.912, 8.492, 6.868], [10.034, 6.35, 3.714], [5.508, 2.78, 9.134], [4.862, 1.602, 7.068], [7.828, 3.343, 7.977], [8.814, 1.473, 3.116], [4.551, 5.49, 1.617], [3.69, 8.166, 8.42], [2.535, 4.231, 2.915], [9.735, 4.005, 2.109]], "Si": [[2.074, 8.629, 8.546], [7.094, 3.159, 9.417], [8.706, 0.588, 9.64], [1.508, 4.816, 10.019], [4.847, 4.831, 5.73], [1.881, 0.026, 2.933], [3.072, 5.566, 2.258], [3.779, 1.386, 5.793], [4.623, 1.448, 8.693]]}}, "structure_relaxed_by_dft": {"cubic_cell_side_angstrom": 10.16, "positions_angstrom": {"Al": [[6.518, 6.945, 3.574], [1.682, 1.144, 0.09], [2.027, 9.076, 5.683], [9.151, 6.99, 5.574], [9.121, 4.088, 6.901], [1.719, 3.505, 5.678], [9.479, 2.183, 4.542], [9.1, 5.587, 2.363], [7.862, 7.969, 0.527], [5.597, 9.443, 5.398], [9.871, 6.547, 8.524], [9.84, 8.008, 2.988], [5.287, 1.984, 2.933], [1.663, 6.59, 4.657], [7.1, 4.53, 4.476], [4.943, 8.633, 9.647], [1.196, 3.174, 2.447], [8.511, 9.8, 5.42], [7.505, 8.542, 7.976], [4.423, 7.585, 6.88], [5.068, 9.033, 2.404], [5.902, 4.382, 1.86]], "Mg": [[2.595, 5.605, 7.254], [6.853, 2.144, 6.44], [3.757, 3.49, 0.036], [8.218, 2.817, 1.884], [0.68, 1.305, 7.269], [2.462, 8.085, 1.397], [7.775, 10.078, 2.55]], "O": [[7.931, 1.962, 0.051], [1.544, 1.32, 1.932], [6.512, 7.968, 9.417], [8.513, 3.574, 5.243], [0.966, 8.949, 2.333], [7.63, 6.33, 4.903], [6.898, 0.434, 5.391], [6.622, 3.224, 3.17], [5.438, 8.312, 4.082], [4.784, 2.929, 1.56], [1.571, 0.126, 4.484], [2.703, 6.829, 3.209], [0.623, 7.946, 5.251], [4.701, 5.889, 6.985], [7.056, 4.239, 0.446], [9.455, 1.018, 5.871], [5.211, 0.143, 9.321], [8.794, 7.742, 9.081], [2.354, 1.865, 6.288], [7.945, 0.13, 8.299], [5.328, 5.524, 4.294], [3.868, 9.886, 5.73], [0.456, 3.25, 7.017], [3.462, 4.054, 5.859], [8.477, 9.71, 0.709], [4.337, 8.196, 1.006], [9.238, 5.855, 7.011], [2.002, 5.955, 0.979], [3.125, 1.732, 9.285], [0.109, 1.077, 9.351], [1.349, 7.201, 8.362], [3.383, 9.732, 2.649], [1.63, 9.631, 7.351], [0.893, 2.85, 4.205], [8.66, 8.927, 3.879], [7.31, 5.454, 2.682], [5.922, 0.436, 2.468], [4.412, 1.895, 4.428], [8.507, 8.408, 6.486], [9.15, 7.145, 1.531], [6.756, 8.052, 2.053], [1.638, 3.317, 0.592], [0.024, 5.135, 9.497], [1.983, 9.428, 9.98], [2.726, 4.711, 8.965], [1.376, 5.275, 5.717], [2.959, 7.504, 5.88], [6.133, 3.873, 5.892], [5.91, 8.492, 6.867], [10.038, 6.348, 3.715], [5.515, 2.782, 9.127], [4.865, 1.597, 7.066], [7.833, 3.342, 7.973], [8.814, 1.477, 3.107], [4.541, 5.483, 1.601], [3.684, 8.177, 8.418], [2.542, 4.213, 2.909], [9.743, 4.002, 2.111]], "Si": [[2.068, 8.643, 8.558], [7.1, 3.163, 9.414], [8.707, 0.589, 9.638], [1.496, 4.796, 10.016], [4.843, 4.834, 5.729], [1.885, 0.026, 2.939], [3.067, 5.557, 2.256], [3.779, 1.386, 5.792], [4.624, 1.446, 8.693]]}}, "run_times": ["melt and quench on the learned potential PET-MAD-S 1.6, 6 runs (96 to 99 atoms): 3,153 to 9,268 s each on 4 vCPUs (AMD EPYC, Intel Xeon).", "r²SCAN+rVV10 relaxation in VASP, 6 runs (96 to 99 atoms): 163 to 496 s each on 16 vCPUs (AMD EPYC, Intel Xeon).", "r²SCAN response to a field in VASP, 4 runs (96 to 99 atoms): 408 to 1,004 s each on 16 vCPUs (AMD EPYC, Intel Xeon).", "r²SCAN+rVV10 force constants in VASP, 4 runs (96 to 99 atoms): 326 to 506 s each on 16 vCPUs (AMD EPYC, Intel Xeon).", "r²SCAN+rVV10 elastic constants in VASP, 6 runs (96 to 99 atoms): 472 to 888 s each on 16 vCPUs (AMD EPYC, Intel Xeon).", "HSE06 levels in VASP, 4 runs (96 to 99 atoms): 90 to 156 s each on 16 vCPUs (AMD EPYC, Intel Xeon).", "r²SCAN optical spectrum in VASP, 4 runs (96 to 99 atoms): 254 to 369 s each on 16 vCPUs (AMD EPYC, Intel Xeon)."]}